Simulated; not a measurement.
{"series": "Selective deposition: a molecule's loss from a layer of Hthd [2,2,6,6-tetramethyl-3,5-heptanedione (enol)] on bare W(110), by each co-reactant", "what_changes": "the co-reactant", "about": "These values are gathered from the members' own records, and the series may have further members that aren't given here. A pair of members is compared in the methods that have both. The methods disagree on it if two put it in opposite orders, each by more than any stated margin, and it's otherwise too close to tell if one is within that margin. Signs are counted likewise. A percentage is null where the mean size is within the margin. Agreement between methods doesn't show that they're right.", "quantities": [{"quantity": "the energy of the fastest reaction's top, from the reactants, in eV", "methods_and_checks": ["Each member is the first loss from one small, full layer, of a molecule from its better-held half (or of the nearest pairs, for a disulfide). A molecule's going back as it came is left out of the losses by heat. Which sorts were searched depends on what lies near those molecules, such as a proton of the face's, so a difference between members may be their packings' doing. A lower path, or another reaction altogether, may exist. Plane-wave PAW DFT on slabs in the DFT code. Learned potentials proposed the structures, r²SCAN+rVV10 converged them, and any other method is a single point on those. Energies have no zero-point terms. The fastest of the searched reactions is taken for each member, by transition-state theory at 250 °C and 10 Pa, so its sort can change along the series. No rate can exceed the gas's collisions with a site. A star marks what is bound to the surface, and an amorphous face is one small patch, whose sites may not be typical. A product can fall back until its by-product leaves, or until a further step uses it up, which is assumed to take a second. An H atom that splits off an arriving molecule on a metal is assumed not to return. This method's transition states missed our check against measurements: r²SCAN+rVV10 put 18 of 19, mostly of small molecules on silicon and metals, lower against the gas than experiments do, and was off by 0.38 eV on average (76% of their mean size, or 3.7 decades in a rate at 250 °C), and rev-vdW-DF2 by 0.30 eV (59%). A second check judged r²SCAN+rVV10's mean errors by pass marks that we fixed beforehand. Its measurements are mostly of small molecules, and its desorptions mostly of weakly bound ones, near 200 K. The 55 free-energy barriers to desorption from metals were 22% off, mostly too high, which passes, but is no better than guessing one value for all (rev-vdW-DF2 was 30% off, mostly too low, and misses). Without Au and Ag r²SCAN+rVV10's error is 32%, which would miss. The 31 on bare oxides and graphite were 18% off, which passes (rev-vdW-DF2 was 29% off, and misses). The 20 prefactors of desorption were 1.5 decades off, mostly too high, which only just passes, but is no better than guessing one value for all. The 16 free-energy barriers to a first reaction on metals were 26% off, mostly too low, which misses (rev-vdW-DF2 was 26% off, mostly too low, and misses). The 14 free-energy barriers to a layer's decomposition on metals were 51% off, mostly too high, which misses, and is no better than guessing one value for all (rev-vdW-DF2 was 50% off, and misses). The worst was four times too high, in a perfect layer that left its fragments no free site, and 3 more layers gave no value. The 10 chances that a precursor reacts at a collision were 4.2 decades off, too high in 8, which misses, and is no better than guessing one value for all (rev-vdW-DF2 was 4.0 decades off, too high in 8, and misses). About half of those references are our estimates from the dose that saturates a face, whereas the calculation is for its best site. The 12 chances that H₂ or CH₄ reacts at a collision with a metal were 1.6 decades off, too high in 12, which passes (rev-vdW-DF2 was 1.0 decades off, too high in 10, and passes). The 43 full layers' densities were 27% off, which misses. On metals the outcome was right for 42 of 43 molecules that react on heating, and 18 of 27 that leave whole, which misses. Another 5 of its slowest cases hadn't ended. No rate was checked for a precursor of Mo, Ru or Hf, on a native oxide, or for any precursor on a layer. These are calculated steps on ideal slabs, and no forecast of whether or where a film grows, even where the methods agree. A rule that we built on such steps called 22 of 50 published cases of selective deposition rightly (44%), where always saying “no selectivity” gets 25."], "members": [{"member": "H₂ [hydrogen]", "note": "C₁₁H₁₉O₂* + H₂ → Hthd + H*. In r²SCAN+rVV10 its products lie 2.40 eV above that top, which can matter more to its rate. Its cell is the wider one.", "r²SCAN+rVV10": 0.5, "rev-vdW-DF2": 0.56, "optB88-vdW": 0.68}]}, {"quantity": "the fastest reaction's barrier from the bound molecule, in eV", "methods_and_checks": ["Each member is the first loss from one small, full layer, of a molecule from its better-held half (or of the nearest pairs, for a disulfide). A molecule's going back as it came is left out of the losses by heat. Which sorts were searched depends on what lies near those molecules, such as a proton of the face's, so a difference between members may be their packings' doing. A lower path, or another reaction altogether, may exist. Plane-wave PAW DFT on slabs in the DFT code. Learned potentials proposed the structures, r²SCAN+rVV10 converged them, and any other method is a single point on those. Energies have no zero-point terms. The fastest of the searched reactions is taken for each member, by transition-state theory at 250 °C and 10 Pa, so its sort can change along the series. No rate can exceed the gas's collisions with a site. A star marks what is bound to the surface, and an amorphous face is one small patch, whose sites may not be typical. A product can fall back until its by-product leaves, or until a further step uses it up, which is assumed to take a second. An H atom that splits off an arriving molecule on a metal is assumed not to return. This method's transition states missed our check against measurements: r²SCAN+rVV10 put 18 of 19, mostly of small molecules on silicon and metals, lower against the gas than experiments do, and was off by 0.38 eV on average (76% of their mean size, or 3.7 decades in a rate at 250 °C), and rev-vdW-DF2 by 0.30 eV (59%). A second check judged r²SCAN+rVV10's mean errors by pass marks that we fixed beforehand. Its measurements are mostly of small molecules, and its desorptions mostly of weakly bound ones, near 200 K. The 55 free-energy barriers to desorption from metals were 22% off, mostly too high, which passes, but is no better than guessing one value for all (rev-vdW-DF2 was 30% off, mostly too low, and misses). Without Au and Ag r²SCAN+rVV10's error is 32%, which would miss. The 31 on bare oxides and graphite were 18% off, which passes (rev-vdW-DF2 was 29% off, and misses). The 20 prefactors of desorption were 1.5 decades off, mostly too high, which only just passes, but is no better than guessing one value for all. The 16 free-energy barriers to a first reaction on metals were 26% off, mostly too low, which misses (rev-vdW-DF2 was 26% off, mostly too low, and misses). The 14 free-energy barriers to a layer's decomposition on metals were 51% off, mostly too high, which misses, and is no better than guessing one value for all (rev-vdW-DF2 was 50% off, and misses). The worst was four times too high, in a perfect layer that left its fragments no free site, and 3 more layers gave no value. The 10 chances that a precursor reacts at a collision were 4.2 decades off, too high in 8, which misses, and is no better than guessing one value for all (rev-vdW-DF2 was 4.0 decades off, too high in 8, and misses). About half of those references are our estimates from the dose that saturates a face, whereas the calculation is for its best site. The 12 chances that H₂ or CH₄ reacts at a collision with a metal were 1.6 decades off, too high in 12, which passes (rev-vdW-DF2 was 1.0 decades off, too high in 10, and passes). The 43 full layers' densities were 27% off, which misses. On metals the outcome was right for 42 of 43 molecules that react on heating, and 18 of 27 that leave whole, which misses. Another 5 of its slowest cases hadn't ended. No rate was checked for a precursor of Mo, Ru or Hf, on a native oxide, or for any precursor on a layer. These are calculated steps on ideal slabs, and no forecast of whether or where a film grows, even where the methods agree. A rule that we built on such steps called 22 of 50 published cases of selective deposition rightly (44%), where always saying “no selectivity” gets 25."], "members": [{"member": "H₂ [hydrogen]", "note": "C₁₁H₁₉O₂* + H₂ → Hthd + H*. In r²SCAN+rVV10 its products lie 2.40 eV above that top, which can matter more to its rate. Its cell is the wider one.", "r²SCAN+rVV10": 0.6, "rev-vdW-DF2": 0.66, "optB88-vdW": 0.81}]}, {"quantity": "the fastest reaction's effective free-energy barrier G at 250 °C and 10 Pa, in eV, such that its rate for a site is (kT/h) exp(−G/kT)", "methods_and_checks": ["Each member is the first loss from one small, full layer, of a molecule from its better-held half (or of the nearest pairs, for a disulfide). A molecule's going back as it came is left out of the losses by heat. Which sorts were searched depends on what lies near those molecules, such as a proton of the face's, so a difference between members may be their packings' doing. A lower path, or another reaction altogether, may exist. Plane-wave PAW DFT on slabs in the DFT code. Learned potentials proposed the structures, r²SCAN+rVV10 converged them, and any other method is a single point on those. Energies have no zero-point terms. The fastest of the searched reactions is taken for each member, by transition-state theory at 250 °C and 10 Pa, so its sort can change along the series. No rate can exceed the gas's collisions with a site. A star marks what is bound to the surface, and an amorphous face is one small patch, whose sites may not be typical. A product can fall back until its by-product leaves, or until a further step uses it up, which is assumed to take a second. An H atom that splits off an arriving molecule on a metal is assumed not to return. This method's transition states missed our check against measurements: r²SCAN+rVV10 put 18 of 19, mostly of small molecules on silicon and metals, lower against the gas than experiments do, and was off by 0.38 eV on average (76% of their mean size, or 3.7 decades in a rate at 250 °C), and rev-vdW-DF2 by 0.30 eV (59%). A second check judged r²SCAN+rVV10's mean errors by pass marks that we fixed beforehand. Its measurements are mostly of small molecules, and its desorptions mostly of weakly bound ones, near 200 K. The 55 free-energy barriers to desorption from metals were 22% off, mostly too high, which passes, but is no better than guessing one value for all (rev-vdW-DF2 was 30% off, mostly too low, and misses). Without Au and Ag r²SCAN+rVV10's error is 32%, which would miss. The 31 on bare oxides and graphite were 18% off, which passes (rev-vdW-DF2 was 29% off, and misses). The 20 prefactors of desorption were 1.5 decades off, mostly too high, which only just passes, but is no better than guessing one value for all. The 16 free-energy barriers to a first reaction on metals were 26% off, mostly too low, which misses (rev-vdW-DF2 was 26% off, mostly too low, and misses). The 14 free-energy barriers to a layer's decomposition on metals were 51% off, mostly too high, which misses, and is no better than guessing one value for all (rev-vdW-DF2 was 50% off, and misses). The worst was four times too high, in a perfect layer that left its fragments no free site, and 3 more layers gave no value. The 10 chances that a precursor reacts at a collision were 4.2 decades off, too high in 8, which misses, and is no better than guessing one value for all (rev-vdW-DF2 was 4.0 decades off, too high in 8, and misses). About half of those references are our estimates from the dose that saturates a face, whereas the calculation is for its best site. The 12 chances that H₂ or CH₄ reacts at a collision with a metal were 1.6 decades off, too high in 12, which passes (rev-vdW-DF2 was 1.0 decades off, too high in 10, and passes). The 43 full layers' densities were 27% off, which misses. On metals the outcome was right for 42 of 43 molecules that react on heating, and 18 of 27 that leave whole, which misses. Another 5 of its slowest cases hadn't ended. No rate was checked for a precursor of Mo, Ru or Hf, on a native oxide, or for any precursor on a layer. These are calculated steps on ideal slabs, and no forecast of whether or where a film grows, even where the methods agree. A rule that we built on such steps called 22 of 50 published cases of selective deposition rightly (44%), where always saying “no selectivity” gets 25."], "members": [{"member": "H₂ [hydrogen]", "note": "C₁₁H₁₉O₂* + H₂ → Hthd + H*. In r²SCAN+rVV10 its products lie 2.40 eV above that top, which can matter more to its rate. In r²SCAN+rVV10 that rate is 10^-23.3 s⁻¹. Its cell is the wider one.", "r²SCAN+rVV10": 3.77, "rev-vdW-DF2": 3.2, "optB88-vdW": 3.31}]}]}